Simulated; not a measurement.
{"formula": "Sr2Pd4Sn3As", "space_group": "P-4m2", "property": "electric field gradients and quadrupole couplings", "method": {"name": "r²SCAN", "program": "dft", "known_error": "In our tests on 74 crystals, 83 quadrupole couplings of various elements lay typically 10% from the measured ones, and within 25% four times in five, though small ones can be far off."}, "notes": ["The gradients are for atoms at rest. Vzz is the tensor's principal value of largest size. A coupling is the size of eQVzz/h, for the isotope's tabulated quadrupole moment Q (Stone, IAEA, INDC(NDS)-0833, 2021). A site's number counts its element's sites in the structure's order.", "Spin–orbit coupling is left out, which can move the gradients at and beside Sn. In our tests it moved some heavy elements' by next to nothing, and Bi's in Bi₂Se₃ by over half."], "caution": "Some of these results are doubtful; see the notes after them.", "structure": {"cell": {"a": 4.664, "c": 10.422}, "sites": [["Sr", "2g", 0, 0.5, 0.2548], ["Pd", "1a", 0, 0, 0], ["Pd", "1b", 0.5, 0.5, 0], ["Pd", "2g", 0, 0.5, 0.6205], ["Sn", "1c", 0.5, 0.5, 0.5], ["Sn", "2g", 0, 0.5, 0.8769], ["As", "1d", 0, 0, 0.5]], "relaxed_in": "r²SCAN", "starting_structure": "a calculated one from the Alexandria database"}, "values": {"sites": {"Sr": {"Vzz_1e21_V_per_m2": -0.97, "asymmetry": 0.02, "isotope": "87Sr", "quadrupole_coupling_size_MHz": 7.16, "highest_NQR_line_MHz": 1.19}, "Pd1": {"Vzz_1e21_V_per_m2": null}, "Pd2": {"Vzz_1e21_V_per_m2": null}, "Pd3": {"Vzz_1e21_V_per_m2": null}, "Sn1": {"Vzz_1e21_V_per_m2": -18.6, "asymmetry": 0.0}, "Sn2": {"Vzz_1e21_V_per_m2": null}, "As": {"Vzz_1e21_V_per_m2": -10.8, "asymmetry": 0.0, "Vzz_axis": "along c", "isotope": "75As", "quadrupole_coupling_size_MHz": 80.9, "highest_NQR_line_MHz": 40.4}}}, "ground_state": {"method": "r²SCAN", "program": "dft", "energy_above_hull_meV_per_atom": 61, "magnetic_order": "none"}, "notes_on_the_results": {"notes": ["In 10²¹ V/m², Vzz comes out as +3.63 (asymmetry 0.00) at Pd1, +3.96 (asymmetry 0.00) at Pd2 and +2.18 (asymmetry 0.40) at Pd3. That isn't given as a value, since it's what is left of large parts that cancel, on which our codes have disagreed.", "In 10²¹ V/m², Vzz comes out as +0.22 (asymmetry 0.76) at Sn2. That isn't given as a value, since it changes much with the k-points.", "By Löwdin's projections, As's p orbital along the axis of Vzz holds 1.31 electrons, and the two across it 1.13 each on average. These counts move charge from anions to cations, so they compare only between sites with like neighbours, and to about 0.03 electron. In our tests an imbalance of under 0.2 electron followed the gradient poorly.", "At Sr and Sn1, a coarser mesh of k-points may change the gradient by up to a quarter, or by 0.04 × 10²¹ V/m² where it is small."]}, "run_times": {"this_property": ["r²SCAN single point with electric field gradients (10 atoms, 1,800 k-points): 44 s on 16 vCPUs (AMD EPYC).", "r²SCAN single point with electric field gradients (10 atoms, 784 k-points): 46 s on 4 vCPUs (AMD EPYC).", "r²SCAN single point (10 atoms, 384 k-points): 47 s on 4 vCPUs (AMD EPYC).", "Together these used 18 vCPU-minutes."]}}